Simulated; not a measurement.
{"material": "amorphous SiO₂/largely crystalline HfO₂ with an oxide layer of 75% Ge and 25% Sc", "family": "dipole layers between amorphous silica and largely crystalline hafnia", "design": {"dopant": "Ge", "codopant": "Sc", "share": 25}, "added_cations_1e14_per_cm2": {"Ge": 5.44, "Sc": 1.81}, "method": "Learned potentials made this structure. NEP89 quenched the two films, and PET-MAD relaxed them, and then, with every mass set to 25 u, melted the middle of the stack at 5000 K, held it at 3200 K for 4.5 ps, cooled it to 1400 K in 9 ps and then to 100 K, and relaxed it. r²SCAN at 500 eV (PAW, Γ point, dipole correction) then relaxed it for up to 12 steps, towards 0.12 eV/Å. Atoms tagged 0 stayed where the potentials put them, and those tagged 2 moved as one body. The undoped stacks' and crystalline oxides' values were calculated beforehand in the DFT code, with the same PAW files. A threshold shift is the vacuum step of a blank, which is the same stack with a layer of HfO₂, less this stack's.", "check_against_measurements": "This method missed its check: for six elements, differences between mean shifts were 0.32 V off, where 0.25 was allowed and predicting no change gives 0.44. That supports a large change's direction, and not its size. The other quantities are unchecked. No measured shift was compared for Ge. Measured with Sc alone, in other stacks: −0.05 V for a whole film of its oxide, with fixed charge taken out (Adachi et al., ECS Transactions 11(4), 157, 2007).", "limits": "There is no silicon channel, gate metal or fixed charge, and the layer was put at the interface by hand. The potentials have no explicit long-range electrostatics. PET-MAD's energies favour large dipoles more than r²SCAN's do, so it probably exaggerates differences between layers. The slab's free faces can set its gap. The melt's height is fixed by an assumed volume for each oxide, which the added thickness mostly repeats.", "note": "This is one small glass. Its step scatters from glass to glass by 0.6 to 1.2 V, depending on the layer, so only the mean of many is a prediction. A state's shares are as the DFT code divides it among the atoms, and another division would give other shares.", "zero_of_the_shifts": "The blank only adds HfO₂ to HfO₂, which should shift nothing, yet its vacuum step lies 0.26 ± 0.05 V from that of the stack with no layer, for an unknown cause. So the zero of these shifts is unsure by about that much, and those from the blank were mostly more negative than the measured ones. This layer's mean shift is negative from the blank and positive from the stack with no layer, so the calculation doesn't show which way it moves a threshold.", "threshold_shift_of_all_cells_V": {"mean": -0.176, "standard_error": 0.079, "cells": 125, "mean_from_the_stack_with_no_layer": 0.093}, "r2SCAN": {"vacuum_step_hafnia_less_silica_eV": -1.599, "slab_gap_eV": 4.243, "highest_filled_state_shares": {"O": 0.95, "Si": 0.0, "Hf": 0.05, "Ge": 0.0, "Sc": 0.0}, "lowest_empty_state_shares": {"O": 0.55, "Si": 0.01, "Hf": 0.2, "Ge": 0.19, "Sc": 0.04}, "threshold_shift_V": 0.099, "largest_force_left_eV_per_angstrom": 0.074, "dopants": {"Ge": {"effective_coordination_number": 4.25, "oxygen_bond_angstrom": 1.783, "share_of_its_oxygens_on_Si": 0.24, "share_of_its_oxygens_on_Hf": 0.84}, "Sc": {"effective_coordination_number": 5.36, "oxygen_bond_angstrom": 2.125, "share_of_its_oxygens_on_Si": 0.08, "share_of_its_oxygens_on_Hf": 0.83}}, "Si_O_Si_bridges": 41, "oxygens_on_one_Si": 14, "O_O_bonds": 0}, "structure_from_the_learned_potentials": {"cell_angstrom": [10.5, 10.5, 29.0], "elements": "O Si O O O O Si O O O Si O O O Si O O Si O Si O Si O O O Si O Si Si O Si Si O O O O Si O O O O O Si O O O O O Si Si Si Si O O O O O O O O Si O O Si Si Si O O Si O Si O O Hf O Hf Hf Hf Hf O Hf O Hf Hf O O Hf O Hf O Hf O Hf O O Hf O O O Hf O Hf O O O O O O O O O O Hf O O O O O O O O O O O Hf Hf Hf O Hf O O Hf O O O O Hf O Hf O Hf O O O Ge O O O O O Sc O O O O O Ge O O Ge Sc Ge O O O Ge Ge", "tags": "01010000100110100100010101110100001000111101111011010101101111101001001111221122122112121211222211111221222112212122211112221221111212111222212111111111111111111111111", "positions_angstrom": [[2.121, 7.28, 5.147], [5.917, 9.073, 9.726], [10.264, 1.556, 7.882], [6.269, 4.118, 13.016], [2.691, 8.242, 7.636], [8.355, 8.876, 6.701], [4.831, 10.38, 6.03], [0.05, 10.174, 5.921], [4.831, 0.103, 12.037], [6.27, 8.581, 8.269], [0.687, 0.964, 6.658], [2.334, 9.6, 11.662], [1.399, 2.583, 9.879], [10.127, 7.461, 5.518], [0.568, 7.013, 11.157], [0.096, 8.623, 7.934], [5.405, 4.219, 6.296], [5.064, 5.038, 10.029], [1.073, 3.748, 7.486], [0.381, 2.865, 8.641], [3.674, 9.359, 5.452], [9.497, 4.299, 10.785], [3.021, 3.514, 5.623], [6.57, 8.163, 10.871], [0.8, 4.905, 5.163], [6.61, 3.399, 11.596], [7.153, 7.172, 13.125], [5.851, 3.842, 14.525], [0.868, 6.426, 5.73], [5.442, 3.502, 10.441], [1.425, 3.586, 5.911], [3.498, 0.993, 8.253], [4.831, 1.484, 5.556], [4.603, 10.494, 7.623], [6.511, 0.041, 10.104], [6.742, 6.724, 6.539], [9.913, 8.779, 6.471], [4.023, 2.496, 7.855], [3.355, 0.807, 9.845], [1.626, 1.674, 12.619], [9.965, 6.917, 13.866], [7.966, 4.067, 11.085], [6.857, 8.356, 6.783], [3.582, 5.482, 10.54], [9.977, 5.84, 10.993], [9.716, 3.807, 9.259], [6.14, 5.779, 10.971], [1.055, 6.288, 7.349], [3.269, 6.081, 12.028], [6.082, 7.058, 11.939], [1.317, 7.613, 8.239], [10.419, 6.497, 15.345], [0.813, 2.128, 5.508], [10.241, 8.393, 11.565], [2.126, 0.716, 7.4], [4.469, 2.901, 14.496], [7.001, 3.256, 15.46], [6.137, 9.443, 5.787], [6.839, 1.861, 11.968], [1.349, 7.299, 9.782], [3.686, 10.151, 10.951], [10.335, 3.342, 11.793], [3.095, 4.816, 13.027], [5.452, 5.758, 6.91], [6.474, 0.318, 11.736], [3.242, 7.932, 6.118], [4.287, 6.706, 6.303], [4.318, 8.964, 10.036], [4.372, 2.923, 6.312], [5.309, 5.519, 8.516], [0.784, 2.108, 11.328], [3.08, 6.778, 15.214], [8.264, 0.509, 16.565], [2.997, 4.673, 14.913], [2.588, 3.363, 21.832], [4.338, 4.778, 22.318], [7.784, 6.414, 17.566], [9.341, 8.395, 19.702], [4.338, 10.025, 22.332], [6.092, 5.89, 22.038], [6.1, 8.944, 19.701], [9.586, 3.36, 21.836], [0.838, 4.775, 22.318], [3.997, 0.674, 18.473], [5.774, 0.416, 14.867], [2.587, 0.638, 22.036], [9.68, 4.533, 19.56], [4.336, 8.651, 23.803], [8.703, 8.445, 13.283], [7.834, 3.402, 23.791], [8.232, 2.475, 16.783], [7.824, 4.552, 20.287], [9.588, 2.109, 23.42], [2.587, 8.612, 21.848], [4.334, 3.406, 23.789], [0.839, 10.023, 22.332], [7.365, 2.276, 18.571], [2.22, 1.342, 19.21], [4.096, 1.575, 16.776], [2.525, 8.653, 19.707], [10.069, 2.428, 15.693], [7.84, 4.775, 22.321], [0.837, 6.21, 23.849], [5.775, 9.997, 18.024], [4.338, 0.966, 23.848], [6.085, 3.365, 21.834], [6.085, 8.613, 21.848], [0.99, 4.403, 20.263], [7.906, 9.776, 20.232], [0.838, 0.965, 23.85], [0.84, 3.404, 23.789], [1.915, 3.83, 17.806], [2.588, 7.356, 23.427], [4.202, 4.762, 19.961], [7.843, 6.209, 23.852], [9.588, 0.632, 22.04], [6.09, 0.638, 22.038], [9.578, 6.396, 19.046], [1.999, 2.922, 15.323], [4.507, 7.08, 12.454], [0.681, 9.284, 20.065], [9.589, 5.888, 22.034], [9.586, 8.609, 21.847], [4.338, 6.211, 23.847], [6.243, 3.582, 19.438], [7.836, 10.023, 22.334], [6.088, 2.113, 23.419], [6.771, 4.802, 17.922], [2.576, 3.185, 19.601], [0.635, 10.339, 16.095], [10.485, 10.051, 13.534], [2.589, 2.114, 23.418], [4.223, 9.949, 20.207], [2.586, 5.89, 22.033], [2.149, 6.795, 19.152], [2.776, 9.417, 17.823], [2.369, 8.915, 15.918], [7.838, 0.964, 23.853], [9.589, 7.356, 23.427], [0.838, 8.651, 23.803], [6.09, 7.358, 23.429], [4.549, 7.574, 19.587], [7.833, 8.65, 23.805], [7.348, 7.496, 19.225], [9.52, 9.743, 16.354], [9.26, 8.791, 17.778], [1.809, 6.774, 12.154], [8.42, 8.93, 15.207], [5.098, 5.212, 15.069], [4.185, 5.822, 17.326], [6.428, 9.568, 16.104], [2.829, 0.182, 14.778], [7.528, 9.942, 12.579], [10.486, 0.712, 10.906], [4.565, 2.376, 19.412], [6.445, 7.34, 16.39], [4.27, 1.202, 15.104], [0.909, 5.128, 15.496], [4.469, 8.678, 15.847], [4.75, 6.885, 15.962], [1.004, 1.242, 14.517], [0.641, 9.962, 11.926], [0.737, 7.752, 15.982], [9.14, 6.039, 16.213], [9.729, 3.667, 17.763], [3.769, 6.158, 18.962], [0.718, 3.563, 16.512]]}, "structure_after_r2SCAN": {"cell_angstrom": [10.5, 10.5, 29.0], "elements": "O Si O O O O Si O O O Si O O O Si O O Si O Si O Si O O O Si O Si Si O Si Si O O O O Si O O O O O Si O O O O O Si Si Si Si O O O O O O O O Si O O Si Si Si O O Si O Si O O Hf O Hf Hf Hf Hf O Hf O Hf Hf O O Hf O Hf O Hf O Hf O O Hf O O O Hf O Hf O O O O O O O O O O Hf O O O O O O O O O O O Hf Hf Hf O Hf O O Hf O O O O Hf O Hf O Hf O O O Ge O O O O O Sc O O O O O Ge O O Ge Sc Ge O O O Ge Ge", "tags": "01010000100110100100010101110100001000111101111011010101101111101001001111221122122112121211222211111221222112212122211112221221111212111222212111111111111111111111111", "positions_angstrom": [[2.121, 7.28, 5.147], [5.94, 9.05, 9.742], [10.264, 1.556, 7.882], [6.194, 4.057, 13.072], [2.691, 8.242, 7.636], [8.355, 8.876, 6.701], [4.831, 10.38, 6.03], [0.05, 10.174, 5.921], [4.845, 0.067, 12.058], [6.27, 8.581, 8.269], [0.687, 0.964, 6.658], [2.344, 9.579, 11.651], [1.394, 2.538, 9.879], [10.127, 7.461, 5.518], [0.605, 7.0, 11.179], [0.096, 8.623, 7.934], [5.405, 4.219, 6.296], [5.123, 5.012, 10.031], [1.073, 3.748, 7.486], [0.381, 2.865, 8.641], [3.674, 9.359, 5.452], [9.534, 4.278, 10.847], [3.021, 3.514, 5.623], [6.585, 8.127, 10.883], [0.8, 4.905, 5.163], [6.632, 3.368, 11.656], [7.216, 7.141, 13.136], [5.798, 3.734, 14.585], [0.868, 6.426, 5.73], [5.524, 3.48, 10.44], [1.425, 3.586, 5.911], [3.498, 0.993, 8.253], [4.831, 1.484, 5.556], [4.603, 10.494, 7.623], [6.546, 0.006, 10.143], [6.742, 6.724, 6.539], [9.913, 8.779, 6.471], [4.023, 2.496, 7.855], [3.38, 0.792, 9.85], [1.607, 1.586, 12.651], [9.999, 6.919, 13.996], [8.024, 4.035, 11.24], [6.857, 8.356, 6.783], [3.642, 5.435, 10.563], [10.019, 5.818, 11.047], [9.724, 3.792, 9.31], [6.203, 5.743, 10.982], [1.055, 6.288, 7.349], [3.314, 6.026, 12.048], [6.132, 7.018, 11.961], [1.317, 7.613, 8.239], [10.415, 6.461, 15.475], [0.813, 2.128, 5.508], [10.279, 8.362, 11.639], [2.126, 0.716, 7.4], [4.43, 2.772, 14.547], [6.954, 3.149, 15.516], [6.137, 9.443, 5.787], [6.849, 1.825, 12.021], [1.34, 7.302, 9.784], [3.704, 10.133, 10.956], [10.409, 3.328, 11.829], [3.094, 4.758, 13.042], [5.452, 5.758, 6.91], [6.492, 0.281, 11.775], [3.242, 7.932, 6.118], [4.287, 6.706, 6.303], [4.341, 8.945, 10.047], [4.372, 2.923, 6.312], [5.309, 5.519, 8.516], [0.801, 2.065, 11.341], [3.062, 6.662, 15.284], [8.212, 0.49, 16.704], [2.946, 4.592, 14.924], [2.486, 3.22, 21.991], [4.237, 4.635, 22.477], [7.712, 6.308, 17.637], [9.257, 8.332, 19.826], [4.236, 9.882, 22.49], [5.991, 5.747, 22.196], [6.0, 8.858, 19.844], [9.485, 3.217, 21.995], [0.736, 4.632, 22.477], [3.918, 0.594, 18.6], [5.728, 0.27, 14.974], [2.486, 0.495, 22.194], [9.572, 4.454, 19.692], [4.235, 8.508, 23.962], [8.737, 8.434, 13.376], [7.732, 3.259, 23.949], [8.184, 2.456, 16.9], [7.723, 4.462, 20.444], [9.487, 1.966, 23.579], [2.486, 8.468, 22.007], [4.233, 3.263, 23.948], [0.737, 9.88, 22.49], [7.359, 2.189, 18.718], [2.156, 1.264, 19.367], [4.031, 1.432, 16.868], [2.433, 8.575, 19.859], [10.024, 2.369, 15.829], [7.738, 4.632, 22.48], [0.736, 6.066, 24.008], [5.698, 9.917, 18.168], [4.237, 0.824, 24.007], [5.984, 3.222, 21.993], [5.984, 8.47, 22.007], [0.869, 4.281, 20.405], [7.805, 9.655, 20.401], [0.737, 0.822, 24.008], [0.739, 3.261, 23.947], [1.854, 3.716, 17.932], [2.487, 7.213, 23.586], [4.101, 4.676, 20.106], [7.742, 6.066, 24.01], [9.486, 0.489, 22.199], [5.988, 0.495, 22.196], [9.443, 6.325, 19.202], [1.95, 2.86, 15.404], [4.562, 7.001, 12.496], [0.594, 9.204, 20.259], [9.488, 5.745, 22.192], [9.485, 8.466, 22.005], [4.236, 6.068, 24.006], [6.199, 3.463, 19.553], [7.735, 9.88, 22.492], [5.987, 1.97, 23.577], [6.767, 4.657, 18.004], [2.492, 3.105, 19.744], [0.588, 10.292, 16.16], [10.484, 10.026, 13.578], [2.487, 1.971, 23.576], [4.127, 9.867, 20.348], [2.485, 5.747, 22.192], [2.067, 6.723, 19.275], [2.678, 9.363, 17.98], [2.326, 8.871, 16.064], [7.737, 0.821, 24.012], [9.488, 7.213, 23.586], [0.737, 8.508, 23.962], [5.988, 7.216, 23.588], [4.453, 7.478, 19.808], [7.732, 8.507, 23.963], [7.236, 7.479, 19.201], [9.467, 9.741, 16.483], [9.296, 8.814, 17.935], [1.869, 6.752, 12.147], [8.408, 8.906, 15.315], [5.031, 5.071, 15.189], [4.196, 5.794, 17.497], [6.364, 9.465, 16.25], [2.781, 0.106, 14.86], [7.543, 9.905, 12.63], [10.484, 0.676, 10.933], [4.504, 2.306, 19.491], [6.409, 7.222, 16.405], [4.237, 1.093, 15.188], [0.875, 5.071, 15.596], [4.394, 8.583, 16.049], [4.69, 6.78, 16.067], [0.971, 1.185, 14.583], [0.664, 9.95, 11.972], [0.746, 7.677, 16.161], [9.121, 6.022, 16.326], [9.663, 3.677, 17.86], [3.69, 6.083, 19.115], [0.683, 3.512, 16.611]]}, "run_times": ["melt and quench of 2 cells with the learned potential PET-MAD, 64 runs (167 atoms): 2,068 to 11,118 s each on 4 vCPUs (AMD EPYC, Intel Xeon).", "r²SCAN relaxation, 128 runs (167 atoms): 99 to 1,210 s each on 16 vCPUs (AMD EPYC, Intel Xeon).", "HSE06 single point, 4 runs (167 atoms): 429 to 736 s each on 16 vCPUs (AMD EPYC)."]}